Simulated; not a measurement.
{"formula": "TiNb2O7", "space_group": "Cm", "property": "Seebeck coefficient against doping and temperature", "of": {"carriers": "holes"}, "method": {"name": "Boltzmann equation at a constant relaxation time, on r²SCAN's bands with spin–orbit coupling", "program": "The DFT code and BoltzTraP2 26.3.1", "known_error": "In our only tests with gaps over 1 eV in r²SCAN, on three oxides and TiCoSb, whose gaps reach 2.2 eV, it fell short of all 14 measured coefficients, typically by a third. Our checks add no k-points between the lines that a note describes, so a value can occasionally be off by several times what they show, above all where many bands cross near an edge, as in a supercell."}, "notes": ["Each mass is that of one parabolic band with as many holes and the same conductivity or Seebeck coefficient.", "While one sign of carrier conducts, the coefficient depends on how the relaxation time changes with energy, and not on its length. The second set of values has scattering in proportion to the density of states, which in doped crystals missed measurements by more, nearly always falling short, and sometimes had the wrong sign.", "Doping only moves the Fermi level in the static crystal's bands, which is crude at 10²¹ per cm³. Phonon drag and polarons are left out, and whether the crystal can be so doped or so heated isn't calculated.", "The remaining notes are on the crystal's structure and ground state.", "The gap in r²SCAN is typically 20 to 30% too narrow, by our tests."], "caution": "Some of these results are doubtful; see the notes after them.", "values": {"net_doping_per_cm3": [1e+18, 1e+19, 1e+20, 1e+21], "seebeck_coefficient_microvolt_per_K": {"300 K": [782, 584, 384, 177], "600 K": [825, 627, 428, 224], "900 K": [842, 643, 444, 240]}, "seebeck_coefficient_with_scattering_by_density_of_states_microvolt_per_K": {"300 K": [786, 587, 387, 177], "600 K": [838, 640, 441, 239], "900 K": [872, 675, 476, 275]}, "seebeck_coefficient_by_axis_microvolt_per_K": {"best conducting": {"300 K": [782, 584, 384, 177], "600 K": [825, 627, 428, 224], "900 K": [842, 643, 444, 240]}, "second": {"300 K": [731, 533, 337, 182], "600 K": [847, 649, 451, 255], "900 K": [851, 656, 457, 250]}, "third": {"300 K": [732, 534, 336, 134], "600 K": [749, 550, 350, 138], "900 K": [749, 617, 420, 234]}}, "conductivity_over_relaxation_time_1e18_per_ohm_m_s": {"300 K": [0.0023, 0.023, 0.24, 2.7], "600 K": [0.0031, 0.031, 0.32, 3.5], "900 K": [0.0037, 0.037, 0.37, 3.9]}, "conductivity_over_relaxation_time_by_axis_1e18_per_ohm_m_s": {"best conducting": {"300 K": [0.0069, 0.069, 0.7, 8.0], "600 K": [0.0094, 0.094, 0.94, 10], "900 K": [0.011, 0.11, 1.1, 12]}, "second": {"300 K": [2.7e-05, 0.00027, 0.0026, 0.023], "600 K": [3.5e-05, 0.00035, 0.0035, 0.039], "900 K": [4.4e-05, 0.00044, 0.0045, 0.049]}, "third": {"300 K": [4.6e-06, 4.6e-05, 0.00045, 0.0044], "600 K": [3.7e-06, 3.7e-05, 0.00037, 0.0034], "900 K": [3.3e-06, 3.2e-05, 0.00032, 0.003]}}, "undoped_seebeck_coefficient_microvolt_per_K": {"900 K": -800}, "undoped_seebeck_coefficient_with_scattering_by_density_of_states_microvolt_per_K": {"900 K": -1034}, "undoped_seebeck_coefficient_by_axis_microvolt_per_K": {"best conducting": {"900 K": -724}, "second": {"900 K": -1083}, "third": {"900 K": -1055}}, "undoped_conductivity_over_relaxation_time_1e18_per_ohm_m_s": {"900 K": 8.4e-05}, "undoped_conductivity_over_relaxation_time_by_axis_1e18_per_ohm_m_s": {"best conducting": {"900 K": 0.0002}, "second": {"900 K": 4.1e-05}, "third": {"900 K": 1.3e-05}}, "undoped_carriers_of_each_sign_per_cm3": {"900 K": 3000000000000000.0}, "fermi_level_below_the_valence_band_top_eV": {"300 K": [-0.18, -0.12, -0.06, 0.01], "600 K": [-0.39, -0.27, -0.15, -0.01], "900 K": [-0.6, -0.42, -0.24, -0.05]}, "conductivity_mass_in_electron_masses": {"300 K": [12, 12, 12, 10], "600 K": [9.0, 9.0, 8.9, 8.2], "900 K": [7.7, 7.7, 7.6, 7.2]}, "seebeck_mass_in_electron_masses": {"300 K": [9.4, 9.3, 9.2, 7.8], "600 K": [6.5, 6.5, 6.5, 5.9], "900 K": [4.9, 4.9, 4.9, 4.5]}, "highest_power_factor_over_relaxation_time_1e10_W_per_m_K2_s": {"300 K": 8.4, "600 K": 17, "900 K": 23}, "doping_at_that_power_factor_per_cm3": {"300 K": 1e+21, "600 K": 1e+21, "900 K": 1e+21}, "seebeck_coefficient_at_that_power_factor_microvolt_per_K": {"300 K": 177, "600 K": 224, "900 K": 240}, "gap_of_these_bands_eV": 1.9}, "structure": {"cell": {"a": 20.539, "b": 3.77, "c": 12.015, "beta": 120.13}, "sites": [["Ti", "2a", 0, 0, 0], ["Ti", "2a", 0.0789, 0, 0.6451], ["Ti", "2a", 0.2908, 0, 0.3643], ["Nb", "2a", 0.11, 0, 0.3649], ["Nb", "2a", 0.1818, 0, 0.0055], ["Nb", "2a", 0.7069, 0, 0.6413], ["Nb", "2a", 0.8213, 0, 0.0083], ["Nb", "2a", 0.892, 0, 0.6343], ["Nb", "2a", 0.9248, 0, 0.3746], ["O", "2a", 0.0259, 0, 0.4222], ["O", "2a", 0.048, 0, 0.1972], ["O", "2a", 0.0995, 0, 0.0188], ["O", "2a", 0.1261, 0, 0.815], ["O", "2a", 0.1736, 0, 0.6023], ["O", "2a", 0.2067, 0, 0.3805], ["O", "2a", 0.2504, 0, 0.1974], ["O", "2a", 0.2936, 0, 1.003], ["O", "2a", 0.3708, 0, 0.5817], ["O", "2a", 0.4037, 0, 0.3845], ["O", "2a", 0.4991, 0, -0.0004], ["O", "2a", 0.598, 0, 0.6291], ["O", "2a", 0.6261, 0, 0.4234], ["O", "2a", 0.7103, 0, 0.0074], ["O", "2a", 0.7526, 0, 0.8136], ["O", "2a", 0.7898, 0, 0.6196], ["O", "2a", 0.8264, 0, 0.4044], ["O", "2a", 0.8776, 0, 0.1976], ["O", "2a", 0.9014, 0, 0.9899], ["O", "2a", 0.9494, 0, 0.8037], ["O", "2a", 0.9754, 0, 0.5872]], "relaxed_in": "r²SCAN", "starting_structure": "a calculated one from the Materials Project"}, "ground_state": {"method": "r²SCAN", "program": "dft", "energy_above_hull_meV_per_atom": 24, "magnetic_order": "none"}, "notes_on_the_results": {"notes": ["The holes are so heavy that they may hop rather than move in bands, which the calculation assumes.", "The bands have a gap of 1.90 eV, against a gap of 1.90 eV without spin–orbit coupling.", "Within 0.3 eV of their top, the valence bands have maxima at Γ (one valley), at the zone-boundary point k = (0, 0, 0.5) (one valley, 0.05 eV lower) and at Γ (one valley, 0.14 eV lower). Here k is in the reciprocal axes of the conventional cell. Valleys with a barrier of under 15 meV between them count as one. Where two bands cross, the interpolation can make the crossing look like a valley.", "The sums count the calculated bands' states within 1.2 eV of the band edges, with BoltzTraP2's limit on the Fermi function's argument (fd._FD_XMAX) set to 60. For the second set, our script finds the mean squared velocity at each energy in bins of 0.005 meV, on up to eight randomly shifted k-meshes.", "BoltzTraP2 interpolated the bands from 397 k-points that symmetry leaves distinct, and misses further points near the edges by about 1 meV. The crystal's lattice planes lie up to 10.4 Å apart, so each k-point near a band edge was put on a line of 12 across the zone, at right angles to those planes. As a check, the sums were repeated with lines of half as many, and with a Fourier series that is smoother from one line to the next, each time with other random shifts. That changes the given tables of Seebeck coefficients and conductivities by 2% or less, with a coefficient's size taken as at least 86 μV/K and at most 500.", "The undoped values hang on the gap, and the coefficient above all on the assumption that electrons and holes have the same relaxation time. At 900 K they hold only for a perfect crystal, since a real one's defects can outnumber so few carriers. At 300 and 600 K so few carriers cross the gap that they aren't given.", "The values without an axis are for grains of all orientations side by side. In so low a symmetry the axes are the conductivity's principal ones, which are found anew at each doping and temperature. It can conduct under 5% as well along the second and along the third as it does at best, so the coefficient there is of little use.", "The highest power factor is sought among the dopings of 10¹⁷ to 10²¹ per cm³ that give the coefficient the carriers' own sign, and leave the Fermi level within 0.5 eV of the gap. At 300, 600 and 900 K it is still rising at one of those limits.", "The remaining notes are on the crystal's structure and ground state.", "Another structure of this formula, one from the Materials Project in space group P1, lies 19 meV per atom below the crystal."]}, "run_times": {"this_property": ["r²SCAN+SOC single point with band energies, 4 runs (30 atoms, 24 k-points): from 60 s (bands at 36 k-points) to 1.9 min (bands at 84 k-points) on 16 vCPUs (AMD EPYC), summing to 6.7 min.", "r²SCAN+SOC single point with band energies (30 atoms, 24 k-points, bands at 146 k-points): 8.1 min on 16 vCPUs (Intel Xeon).", "BoltzTraP2, band interpolation and Boltzmann transport, 3 runs (30 atoms, 24 bands): from 15 s to 19 s (both of those: 397 irreducible k-points) on 4 vCPUs (AMD EPYC), summing to 50 s.", "BoltzTraP2, band interpolation and search for valleys (30 atoms, 24 bands, 257 irreducible k-points): 4 s on 4 vCPUs (AMD EPYC).", "Together these used 4.0 vCPU-hours."]}}